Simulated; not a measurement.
{"formula": "TaRu", "space_group": "Pm-3m", "property": "surface energy and work function", "of": {"face": "(1 1 0)", "termination": "TaRu, with TaRu at 2.23 Å beneath it as cut"}, "method": {"name": "r²SCAN on a slab", "program": "dft", "known_error": "In our r²SCAN tests on four faces of Fe and Ni, work functions were 0.25 to 1.0 eV too low, and Fe's mean surface energy matched measurement; other magnets' are untested."}, "notes": ["The slab was started in the crystal's magnetic order, and no other was tried at the face.", "The surface stress is rough: in our test on one face of a metal, it went from 0.8 to 1.9 N/m with the mesh and the thickness.", "The moments are sizes, for each element's outermost atoms, however deep those lie. Each is within a sphere whose radius is about 0.4 of its atom's shortest bond, so a change in that bond at the face changes the value by that alone.", "The cut breaks 28.3 Ta–Ru (2.74 Å), 14.2 Ru–Ru (3.16 Å) and 14.2 Ta–Ta (3.16 Å) bonds per nm², for the two new faces together.", "The slab is bare and stoichiometric. A learned potential (PET-OMat) chose its cut and starting positions, from which r²SCAN relaxed it, with its middle held. A reconstruction may have been missed, and no other thickness was tried.", "The values leave out spin–orbit coupling.", "The remaining notes are on the crystal's structure and ground state.", "A real form can lie above another if it is made at high pressure or temperature. DFT can also misrank two forms, as r²SCAN puts rutile above anatase, and hcp Co above bcc.", "The magnetic orders were compared without spin–orbit coupling, which is strong on Ru, and can change which is lowest.", "r²SCAN can give a metal moments that are too large, or that the real one lacks, and can choose the wrong order."], "caution": "The crystal's structure or ground state is in some doubt; see the notes after the results.", "structure": {"cell": {"a": 3.16}, "sites": [["Ta", "1a", 0, 0, 0], ["Ru", "1b", 0.5, 0.5, 0.5]], "relaxed_in": "r²SCAN", "starting_structure": "a calculated one from the Materials Project", "slab": {"atoms": 14, "thickness_A": 15.6, "surface_cell": {"a": 3.16, "b": 4.47, "gamma": 90.0}}}, "values": {"surface_energy_J_per_m2": 2.08, "work_function_eV": 4.47, "tensile_surface_stress_averaged_over_directions_N_per_m": 5.4, "outer_atoms_move_out_from_slab_middle_A": {"Ta": 0.05, "Ru": -0.19}, "moment_within_spheres_of_topmost_atoms_μB": {"Ru": 0.0}, "their_moment_within_spheres_in_the_crystal_μB": {"Ru": 0.51}}, "ground_state": {"method": "r²SCAN", "program": "dft", "energy_above_hull_meV_per_atom": 98, "magnetic_order": "ferromagnetic"}, "notes_on_the_results": {"notes": ["The remaining notes are on the crystal's structure and ground state.", "The crystal lies 98 meV per atom above another structure of this formula, one from our own calculations in space group P2/m."]}, "run_times": {"this_property": ["The learned potential PET-OMat, first guess at the structure, which DFT may not use (2 atoms): 11 s on 4 vCPUs (AMD EPYC).", "The learned potential PET-OMat, screening and relaxations of candidate slabs, 3 runs (at most 96 atoms): from 20 s (1 face) to 39 s (7 faces) on 16 vCPUs (AMD EPYC), summing to 79 s.", "r²SCAN relaxation in a fixed cell, 9 runs (spin-polarised, cell with vacuum): from 25 s (14 atoms, 108 k-points, 4 steps) to 2.0 min (28 atoms, 45 k-points, 8 steps) on 16 vCPUs (AMD EPYC), summing to 7.4 min.", "r²SCAN single point, 5 runs (cell with vacuum): from 24 s (10 atoms, 324 k-points, spin-polarised) to 47 s (20 atoms, 169 k-points, spin-polarised) on 16 vCPUs (AMD EPYC), summing to 2.8 min.", "r²SCAN single point, 5 runs (spin-polarised): from 16 s (4 atoms, 3,549 k-points) to 99 s (4 atoms, 3,276 k-points) on 4 vCPUs (AMD EPYC), summing to 3.9 min.", "Together these used 3.3 vCPU-hours.", "These runs were for 5 cuts of its faces together."]}}